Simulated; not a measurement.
{"material": "amorphous Si₀.₈Be₀.₂O₁.₈ on 4H-SiC", "family": "amorphous insulators on GaN and silicon carbide", "design": {"channel": "4H-SiC", "host": "Si", "guest": "Be", "share": 0.2, "nitrogen": 0}, "what": "one periodic stack of amorphous Si₀.₈Be₀.₂O₁.₈ and 4H-SiC(0001), with two interfaces", "formula": "Be8C120H24O84Si152", "method": "Quenched from the melt with the learned potential PET-MAD, and partly relaxed in r²SCAN with the channel's inner planes held. The barriers use this stack's line-up, HSE06 edges for the channel, and dielectric-dependent PBE0 edges for the vibrating glass. The channel is two mirrored halves, whose backs are capped with hydrogen and face each other across a gap.", "check_against_measurements": {"summary": "Barriers for holes were compared with 18 photoemission values from three groups, mostly of simple oxides on GaN. A change of insulator within one group's values was 0.63 eV off, against 1.03 eV for predicting no change, but among the metal oxides alone it was hardly better than predicting no change. Barriers for electrons failed the same check (1.6 eV off, no better than no change), and oxynitrides, the interface's own dipole and the other properties are unchecked.", "properties": {"barrier for holes": {"bar": "missed, with an error in a change of 0.63 eV, where 0.5 was allowed and predicting no change gives 1.03", "least_change_taken_as_resolved": "0.65 eV"}}, "failed": {"barrier for electrons": "an error in a change of 1.63 eV, against a bar of 0.50 and 1.60 for predicting no change"}}, "known_limit": "Against 12 measured cases on GaN and SiC, ten of this method's conduction edges were within about 0.8 eV, as often high as low. MgO's was about 3 eV too low, and that of an oxide of Al and Ti 1.5 eV too high. So a change in the barrier for electrons between insulators was no better than predicting none.", "caveats": ["By our own rule, a cell is partly crystallised if its cations' strongest Bragg peak is over half a perfect crystal's. Glassy ones have 0.15 to 0.4 of it, and some lie between.", "The hybrid's gaps of these glasses can miss those of real films by about 2 eV either way. Silica's is 9.9 eV against a measured 8.9 (Afanas'ev and Stesmans, 2000), and MgO's barriers on GaN are 2.3 eV for holes and 0.1 for electrons, against a measured 1.2 and 2.8 (Supardan and colleagues, 2019)."], "against_photoemission": "This very pair wasn't compared. In the check's SiO₂ on 4H-SiC, the insulator's conduction edge over the channel's valence edge is 0.13 eV above one group's measured value, and the barrier for holes is 0.88 eV above one group's measured value. This design may miss by another amount.", "quench_ps": 13.8, "partly_crystallised": false, "strongest_bragg_peak_of_the_cations": 0.208, "barriers_ev": {"electrons": 2.322, "holes": 3.837}, "r2scan_gap_at_one_k_point_ev": 2.851, "largest_force_left_ev_angstrom": 0.058, "structure_from_learned_potential": {"lattice_angstrom": [[9.228, 5.328, 0.0], [-9.228, 5.328, 0.0], [0.0, 0.0, 46.247]], "sites_fractional": [["Si", 0.0014, 0.4973, 0.5895], ["Si", 0.1558, 0.8227, 0.5926], ["Si", 0.9995, 0.001, 0.5917], ["Si", 0.1623, 0.3308, 0.5928], ["Si", 0.3295, 0.6705, 0.5895], ["Si", 0.3352, 0.1722, 0.5923], ["Si", 0.4947, 0.512, 0.5948], ["Si", 0.6612, 0.837, 0.5927], ["Si", 0.4942, 0.0042, 0.5939], ["Si", 0.6698, 0.3477, 0.5948], ["Si", 0.8259, 0.6699, 0.5918], ["Si", 0.8352, 0.1673, 0.5941], ["C", 0.164, 0.6664, 0.5766], ["C", 0.3261, 0.9982, 0.58], ["C", 0.1673, 0.1681, 0.5787], ["C", 0.3273, 0.4997, 0.5792], ["C", 0.4982, 0.8404, 0.5784], ["C", 0.5013, 0.3436, 0.5805], ["C", 0.6605, 0.6706, 0.5787], ["C", 0.8305, 0.0003, 0.5794], ["C", 0.6667, 0.173, 0.5824], ["C", 0.8348, 0.5054, 0.5789], ["C", 0.9959, 0.8335, 0.5792], ["C", 0.9971, 0.329, 0.578], ["Si", 0.1665, 0.667, 0.5369], ["Si", 0.3317, 0.9991, 0.5386], ["Si", 0.1671, 0.167, 0.538], ["Si", 0.3323, 0.4991, 0.5382], ["Si", 0.5002, 0.8354, 0.5379], ["Si", 0.5007, 0.3361, 0.5389], ["Si", 0.6651, 0.667, 0.5381], ["Si", 0.8324, 0.9998, 0.5383], ["Si", 0.667, 0.1681, 0.5394], ["Si", 0.833, 0.5006, 0.5381], ["Si", 0.9994, 0.8334, 0.5381], ["Si", 0.9994, 0.3319, 0.5377], ["C", 0.1667, 0.5, 0.5246], ["C", 0.3333, 0.8333, 0.5246], ["C", 0.1667, 1.0, 0.5246], ["C", 0.3333, 0.3333, 0.5246], ["C", 0.5, 0.6667, 0.5246], ["C", 0.5, 0.1667, 0.5246], ["C", 0.6667, 0.5, 0.5246], ["C", 0.8333, 0.8333, 0.5246], ["C", 0.6667, 1.0, 0.5246], ["C", 0.8333, 0.3333, 0.5246], ["C", 0.0, 0.6667, 0.5246], ["C", 0.0, 0.1667, 0.5246], ["Si", 0.1667, 0.5, 0.4837], ["Si", 0.3333, 0.8333, 0.4837], ["Si", 0.1667, 1.0, 0.4837], ["Si", 0.3333, 0.3333, 0.4837], ["Si", 0.5, 0.6667, 0.4837], ["Si", 0.5, 0.1667, 0.4837], ["Si", 0.6667, 0.5, 0.4837], ["Si", 0.8333, 0.8333, 0.4837], ["Si", 0.6667, 1.0, 0.4837], ["Si", 0.8333, 0.3333, 0.4837], ["Si", 0.0, 0.6667, 0.4837], ["Si", 0.0, 0.1667, 0.4837], ["C", 0.1667, 0.6667, 0.47], ["C", 0.3333, 0.0, 0.47], ["C", 0.1667, 0.1667, 0.47], ["C", 0.3333, 0.5, 0.47], ["C", 0.5, 0.8333, 0.47], ["C", 0.5, 0.3333, 0.47], ["C", 0.6667, 0.6667, 0.47], ["C", 0.8333, 0.0, 0.47], ["C", 0.6667, 0.1667, 0.47], ["C", 0.8333, 0.5, 0.47], ["C", 0.0, 0.8333, 0.47], ["C", 0.0, 0.3333, 0.47], ["Si", 0.1667, 0.6667, 0.4292], ["Si", 0.3333, 0.0, 0.4292], ["Si", 0.1667, 0.1667, 0.4292], ["Si", 0.3333, 0.5, 0.4292], ["Si", 0.5, 0.8333, 0.4292], ["Si", 0.5, 0.3333, 0.4292], ["Si", 0.6667, 0.6667, 0.4292], ["Si", 0.8333, 0.0, 0.4292], ["Si", 0.6667, 0.1667, 0.4292], ["Si", 0.8333, 0.5, 0.4292], ["Si", 0.0, 0.8333, 0.4292], ["Si", 0.0, 0.3333, 0.4292], ["C", 1.0, 0.5, 0.4157], ["C", 0.1667, 0.8333, 0.4157], ["C", 0.0, 0.0, 0.4157], ["C", 0.1667, 0.3333, 0.4157], ["C", 0.3333, 0.6667, 0.4157], ["C", 0.3333, 0.1667, 0.4157], ["C", 0.5, 0.5, 0.4157], ["C", 0.6667, 0.8333, 0.4157], ["C", 0.5, 1.0, 0.4157], ["C", 0.6667, 0.3333, 0.4157], ["C", 0.8333, 0.6667, 0.4157], ["C", 0.8333, 0.1667, 0.4157], ["Si", 1.0, 0.5, 0.3748], ["Si", 0.1667, 0.8333, 0.3748], ["Si", 0.0, 0.0, 0.3748], ["Si", 0.1667, 0.3333, 0.3748], ["Si", 0.3333, 0.6667, 0.3748], ["Si", 0.3333, 0.1667, 0.3748], ["Si", 0.5, 0.5, 0.3748], ["Si", 0.6667, 0.8333, 0.3748], ["Si", 0.5, 1.0, 0.3748], ["Si", 0.6667, 0.3333, 0.3748], ["Si", 0.8333, 0.6667, 0.3748], ["Si", 0.8333, 0.1667, 0.3748], ["C", 0.1667, 0.6667, 0.3612], ["C", 0.3333, 0.0, 0.3612], ["C", 0.1667, 0.1667, 0.3612], ["C", 0.3333, 0.5, 0.3612], ["C", 0.5, 0.8333, 0.3612], ["C", 0.5, 0.3333, 0.3612], ["C", 0.6667, 0.6667, 0.3612], ["C", 0.8333, 0.0, 0.3612], ["C", 0.6667, 0.1667, 0.3612], ["C", 0.8333, 0.5, 0.3612], ["C", 0.0, 0.8333, 0.3612], ["C", 0.0, 0.3333, 0.3612], ["H", 0.1667, 0.6667, 0.338], ["H", 0.3333, 0.0, 0.338], ["H", 0.1667, 0.1667, 0.338], ["H", 0.3333, 0.5, 0.338], ["H", 0.5, 0.8333, 0.338], ["H", 0.5, 0.3333, 0.338], ["H", 0.6667, 0.6667, 0.338], ["H", 0.8333, 0.0, 0.338], ["H", 0.6667, 0.1667, 0.338], ["H", 0.8333, 0.5, 0.338], ["H", 0.0, 0.8333, 0.338], ["H", 0.0, 0.3333, 0.338], ["Si", 0.0022, 0.5017, 0.0011], ["Si", 0.1677, 0.8333, 0.9976], ["Si", 0.9994, 0.006, 0.9984], ["Si", 0.174, 0.3398, 0.9989], ["Si", 0.3451, 0.6726, 0.9992], ["Si", 0.3404, 0.1672, 0.9986], ["Si", 0.4994, 0.5, 0.9986], ["Si", 0.6731, 0.843, 0.0018], ["Si", 0.5025, 0.0012, 0.0009], ["Si", 0.6688, 0.3365, 0.0017], ["Si", 0.8344, 0.6644, 0.999], ["Si", 0.8382, 0.1751, 0.0037], ["C", 0.1726, 0.6699, 0.0119], ["C", 0.3335, 0.9979, 0.0132], ["C", 0.1703, 0.168, 0.0116], ["C", 0.3377, 0.505, 0.014], ["C", 0.5054, 0.838, 0.0146], ["C", 0.5018, 0.3354, 0.0137], ["C", 0.6696, 0.6705, 0.0117], ["C", 0.8382, 0.0055, 0.0153], ["C", 0.6667, 0.1687, 0.0145], ["C", 0.8361, 0.5028, 0.0152], ["C", 0.0011, 0.8363, 0.0109], ["C", 0.007, 0.3389, 0.0144], ["Si", 0.1682, 0.6675, 0.0538], ["Si", 0.3327, 0.9992, 0.0541], ["Si", 0.1674, 0.1668, 0.0534], ["Si", 0.3339, 0.5009, 0.0542], ["Si", 0.5006, 0.8338, 0.055], ["Si", 0.4997, 0.3337, 0.0542], ["Si", 0.6669, 0.6668, 0.0538], ["Si", 0.8345, 0.0006, 0.0553], ["Si", 0.666, 0.1669, 0.0551], ["Si", 0.8336, 0.5007, 0.0551], ["Si", 0.0005, 0.8341, 0.0534], ["Si", 0.002, 0.3348, 0.0549], ["C", 0.1667, 0.5, 0.0679], ["C", 0.3333, 0.8333, 0.0679], ["C", 0.1667, 1.0, 0.0679], ["C", 0.3333, 0.3333, 0.0679], ["C", 0.5, 0.6667, 0.0679], ["C", 0.5, 0.1667, 0.0679], ["C", 0.6667, 0.5, 0.0679], ["C", 0.8333, 0.8333, 0.0679], ["C", 0.6667, 1.0, 0.0679], ["C", 0.8333, 0.3333, 0.0679], ["C", 0.0, 0.6667, 0.0679], ["C", 0.0, 0.1667, 0.0679], ["Si", 0.1667, 0.5, 0.1089], ["Si", 0.3333, 0.8333, 0.1089], ["Si", 0.1667, 1.0, 0.1089], ["Si", 0.3333, 0.3333, 0.1089], ["Si", 0.5, 0.6667, 0.1089], ["Si", 0.5, 0.1667, 0.1089], ["Si", 0.6667, 0.5, 0.1089], ["Si", 0.8333, 0.8333, 0.1089], ["Si", 0.6667, 1.0, 0.1089], ["Si", 0.8333, 0.3333, 0.1089], ["Si", 0.0, 0.6667, 0.1089], ["Si", 0.0, 0.1667, 0.1089], ["C", 0.1667, 0.6667, 0.1225], ["C", 0.3333, 0.0, 0.1225], ["C", 0.1667, 0.1667, 0.1225], ["C", 0.3333, 0.5, 0.1225], ["C", 0.5, 0.8333, 0.1225], ["C", 0.5, 0.3333, 0.1225], ["C", 0.6667, 0.6667, 0.1225], ["C", 0.8333, 0.0, 0.1225], ["C", 0.6667, 0.1667, 0.1225], ["C", 0.8333, 0.5, 0.1225], ["C", 0.0, 0.8333, 0.1225], ["C", 0.0, 0.3333, 0.1225], ["Si", 0.1667, 0.6667, 0.1633], ["Si", 0.3333, 0.0, 0.1633], ["Si", 0.1667, 0.1667, 0.1633], ["Si", 0.3333, 0.5, 0.1633], ["Si", 0.5, 0.8333, 0.1633], ["Si", 0.5, 0.3333, 0.1633], ["Si", 0.6667, 0.6667, 0.1633], ["Si", 0.8333, 0.0, 0.1633], ["Si", 0.6667, 0.1667, 0.1633], ["Si", 0.8333, 0.5, 0.1633], ["Si", 0.0, 0.8333, 0.1633], ["Si", 0.0, 0.3333, 0.1633], ["C", 1.0, 0.5, 0.1768], ["C", 0.1667, 0.8333, 0.1768], ["C", 0.0, 0.0, 0.1768], ["C", 0.1667, 0.3333, 0.1768], ["C", 0.3333, 0.6667, 0.1768], ["C", 0.3333, 0.1667, 0.1768], ["C", 0.5, 0.5, 0.1768], ["C", 0.6667, 0.8333, 0.1768], ["C", 0.5, 1.0, 0.1768], ["C", 0.6667, 0.3333, 0.1768], ["C", 0.8333, 0.6667, 0.1768], ["C", 0.8333, 0.1667, 0.1768], ["Si", 1.0, 0.5, 0.2178], ["Si", 0.1667, 0.8333, 0.2178], ["Si", 0.0, 0.0, 0.2178], ["Si", 0.1667, 0.3333, 0.2178], ["Si", 0.3333, 0.6667, 0.2178], ["Si", 0.3333, 0.1667, 0.2178], ["Si", 0.5, 0.5, 0.2178], ["Si", 0.6667, 0.8333, 0.2178], ["Si", 0.5, 1.0, 0.2178], ["Si", 0.6667, 0.3333, 0.2178], ["Si", 0.8333, 0.6667, 0.2178], ["Si", 0.8333, 0.1667, 0.2178], ["C", 0.1667, 0.6667, 0.2314], ["C", 0.3333, 0.0, 0.2314], ["C", 0.1667, 0.1667, 0.2314], ["C", 0.3333, 0.5, 0.2314], ["C", 0.5, 0.8333, 0.2314], ["C", 0.5, 0.3333, 0.2314], ["C", 0.6667, 0.6667, 0.2314], ["C", 0.8333, 0.0, 0.2314], ["C", 0.6667, 0.1667, 0.2314], ["C", 0.8333, 0.5, 0.2314], ["C", 0.0, 0.8333, 0.2314], ["C", 0.0, 0.3333, 0.2314], ["H", 0.1667, 0.6667, 0.2546], ["H", 0.3333, 0.0, 0.2546], ["H", 0.1667, 0.1667, 0.2546], ["H", 0.3333, 0.5, 0.2546], ["H", 0.5, 0.8333, 0.2546], ["H", 0.5, 0.3333, 0.2546], ["H", 0.6667, 0.6667, 0.2546], ["H", 0.8333, 0.0, 0.2546], ["H", 0.6667, 0.1667, 0.2546], ["H", 0.8333, 0.5, 0.2546], ["H", 0.0, 0.8333, 0.2546], ["H", 0.0, 0.3333, 0.2546], ["O", 0.0065, 0.8788, 0.6978], ["Si", 0.063, 0.6226, 0.646], ["O", 0.3263, 0.1429, 0.8825], ["O", 0.4477, 0.7412, 0.8665], ["O", 0.8429, 0.1769, 0.9687], ["O", 0.6634, 0.9903, 0.8737], ["Be", 0.8868, 0.1124, 0.7557], ["O", 0.5753, 0.14, 0.9055], ["O", 0.8328, 0.4613, 0.9191], ["O", 0.1605, 0.8265, 0.9617], ["Be", 0.4146, 0.0614, 0.9501], ["Si", 0.182, 0.1553, 0.876], ["O", 0.3907, 0.704, 0.9646], ["O", 0.2131, 0.0998, 0.7073], ["O", 0.2187, 0.6568, 0.772], ["Si", 0.8732, 0.4475, 0.7298], ["Si", 0.4792, 0.6981, 0.6418], ["O", 0.6319, 0.8284, 0.6282], ["Be", 0.3613, 0.6691, 0.9291], ["O", 0.4544, 0.9112, 0.7639], ["Si", 0.8319, 0.4863, 0.953], ["O", 0.5165, 0.6406, 0.7679], ["O", 0.2095, 0.2305, 0.8444], ["O", 0.4788, 0.0159, 0.6294], ["O", 0.7918, 0.2544, 0.8086], ["O", 0.023, 0.4902, 0.624], ["O", 0.1445, 0.3018, 0.6283], ["O", 0.0125, 0.1318, 0.6764], ["O", 0.2601, 0.843, 0.7054], ["O", 0.9609, 0.0786, 0.7315], ["Si", 0.8815, 0.8749, 0.8631], ["O", 0.4561, 0.3786, 0.7715], ["O", 0.3602, 0.1849, 0.6274], ["O", 0.2769, 0.1041, 0.7635], ["O", 0.7641, 0.3227, 0.7068], ["O", 0.0516, 0.845, 0.751], ["O", 0.963, 0.0106, 0.9628], ["Si", 0.1499, 0.9498, 0.7759], ["O", 0.2431, 0.7, 0.9199], ["Si", 0.9206, 0.4253, 0.8949], ["Si", 0.4419, 0.2301, 0.7607], ["O", 0.2566, 0.9794, 0.6628], ["O", 0.3355, 0.5149, 0.9201], ["O", 0.5592, 0.0469, 0.7133], ["Be", 0.9286, 0.2454, 0.8093], ["O", 0.4997, 0.9904, 0.9646], ["Si", 0.5893, 0.9844, 0.7424], ["O", 0.448, 0.7425, 0.6741], ["O", 0.645, 0.8738, 0.7356], ["O", 0.914, 0.5748, 0.6624], ["Si", 0.6696, 0.757, 0.7538], ["Si", 0.4124, 0.061, 0.8912], ["O", 0.9803, 0.4985, 0.9661], ["Si", 0.7558, 0.5346, 0.6501], ["Si", 0.832, 0.0386, 0.9525], ["Si", 0.8989, 0.962, 0.801], ["O", 0.3626, 0.1533, 0.9645], ["O", 0.5467, 0.1941, 0.7806], ["Si", 0.3594, 0.8102, 0.8506], ["O", 0.6881, 0.347, 0.9664], ["Be", 0.3386, 0.4396, 0.9495], ["O", 0.4862, 0.5516, 0.63], ["O", 0.7352, 0.1291, 0.7568], ["Si", 0.1906, 0.9432, 0.695], ["Si", 0.2163, 0.3825, 0.8348], ["O", 0.5284, 0.8077, 0.9191], ["Si", 0.3263, 0.8121, 0.7866], ["Si", 0.4092, 0.0957, 0.6486], ["Si", 0.3902, 0.4811, 0.7786], ["Si", 0.0407, 0.0565, 0.7046], ["Si", 0.1882, 0.8066, 0.9277], ["O", 0.0242, 0.0091, 0.8779], ["O", 0.0702, 0.3537, 0.8206], ["O", 0.9373, 0.763, 0.8547], ["O", 0.0667, 0.7808, 0.9034], ["O", 0.1912, 0.3545, 0.9646], ["O", 0.8845, 0.5966, 0.7189], ["O", 0.3379, 0.6816, 0.6245], ["O", 0.6691, 0.5383, 0.678], ["O", 0.3269, 0.9754, 0.9213], ["O", 0.8243, 0.2672, 0.8811], ["Be", 0.5276, 0.8547, 0.9521], ["O", 0.5065, 0.2555, 0.728], ["O", 0.2453, 0.4344, 0.759], ["O", 0.414, 0.9718, 0.8637], ["O", 0.6826, 0.3853, 0.6299], ["O", 0.8642, 0.1618, 0.6294], ["O", 0.9198, 0.1156, 0.7887], ["O", 0.7298, 0.7958, 0.882], ["O", 0.6841, 0.8876, 0.9657], ["O", 0.8008, 0.6655, 0.6266], ["O", 0.122, 0.7708, 0.6267], ["O", 0.1866, 0.7422, 0.8543], ["Si", 0.2016, 0.4202, 0.8982], ["O", 0.3523, 0.4737, 0.8125], ["Si", 0.7182, 0.2521, 0.7794], ["O", 0.0295, 0.4574, 0.734], ["Si", 0.3016, 0.7205, 0.6919], ["O", 0.3024, 0.6325, 0.7199], ["O", 0.3965, 0.8037, 0.8168], ["O", 0.7816, 0.8383, 0.7799], ["O", 0.8312, 0.6336, 0.9637], ["O", 0.9487, 0.5376, 0.8697], ["Si", 0.5932, 0.8258, 0.8861], ["Be", 0.7409, 0.5957, 0.7067], ["Be", 0.9323, 0.759, 0.7298], ["O", 0.2419, 0.4708, 0.8649], ["O", 0.7483, 0.7045, 0.7306], ["O", 0.0032, 0.0141, 0.627], ["O", 0.0539, 0.9737, 0.7998], ["O", 0.1744, 0.2569, 0.9009], ["O", 0.4834, 0.4899, 0.9642], ["Si", 0.1949, 0.5442, 0.7464], ["O", 0.7949, 0.0682, 0.9205], ["O", 0.0588, 0.424, 0.908], ["Si", 0.7147, 0.1192, 0.8963], ["O", 0.1686, 0.6258, 0.6707], ["Si", 0.0061, 0.1549, 0.642], ["Si", 0.5904, 0.2091, 0.7049], ["Si", 0.0391, 0.7108, 0.8705], ["O", 0.7957, 0.4024, 0.7613], ["O", 0.2327, 0.8859, 0.7945], ["O", 0.5233, 0.1943, 0.6732], ["O", 0.8425, 0.9331, 0.8338]]}, "structure_after_r2scan": {"lattice_angstrom": [[9.228, 5.328, 0.0], [-9.228, 5.328, 0.0], [0.0, 0.0, 46.247]], "sites_fractional": [["Si", 0.0014, 0.4951, 0.5896], ["Si", 0.1555, 0.8203, 0.5925], ["Si", 0.9988, 0.9979, 0.5916], ["Si", 0.1618, 0.328, 0.593], ["Si", 0.3291, 0.6676, 0.5896], ["Si", 0.3349, 0.1684, 0.5926], ["Si", 0.4945, 0.5087, 0.5947], ["Si", 0.6611, 0.834, 0.5925], ["Si", 0.494, 0.0002, 0.5934], ["Si", 0.6694, 0.3433, 0.5946], ["Si", 0.8252, 0.6663, 0.5919], ["Si", 0.8349, 0.1644, 0.5942], ["C", 0.164, 0.6642, 0.5767], ["C", 0.3259, 0.9955, 0.5799], ["C", 0.1675, 0.1655, 0.5789], ["C", 0.3269, 0.497, 0.5792], ["C", 0.4979, 0.8372, 0.5782], ["C", 0.5005, 0.3401, 0.5807], ["C", 0.6609, 0.668, 0.5787], ["C", 0.8301, 0.9978, 0.5793], ["C", 0.6663, 0.1697, 0.5823], ["C", 0.8344, 0.5023, 0.5789], ["C", 0.9952, 0.8307, 0.5793], ["C", 0.9968, 0.327, 0.5781], ["Si", 0.1666, 0.6667, 0.537], ["Si", 0.3313, 0.9984, 0.5386], ["Si", 0.1673, 0.1667, 0.5382], ["Si", 0.332, 0.4984, 0.5382], ["Si", 0.5001, 0.8348, 0.5379], ["Si", 0.5005, 0.3357, 0.539], ["Si", 0.6652, 0.6666, 0.5382], ["Si", 0.8322, 0.9994, 0.5384], ["Si", 0.6672, 0.1676, 0.5393], ["Si", 0.8331, 0.5002, 0.5381], ["Si", 0.9992, 0.8329, 0.5382], ["Si", 0.9994, 0.3315, 0.5378], ["C", 0.1667, 0.5, 0.5246], ["C", 0.3333, 0.8333, 0.5246], ["C", 0.1667, 1.0, 0.5246], ["C", 0.3333, 0.3333, 0.5246], ["C", 0.5, 0.6667, 0.5246], ["C", 0.5, 0.1667, 0.5246], ["C", 0.6667, 0.5, 0.5246], ["C", 0.8333, 0.8333, 0.5246], ["C", 0.6667, 1.0, 0.5246], ["C", 0.8333, 0.3333, 0.5246], ["C", 0.0, 0.6667, 0.5246], ["C", 0.0, 0.1667, 0.5246], ["Si", 0.1667, 0.5, 0.4837], ["Si", 0.3333, 0.8333, 0.4837], ["Si", 0.1667, 1.0, 0.4837], ["Si", 0.3333, 0.3333, 0.4837], ["Si", 0.5, 0.6667, 0.4837], ["Si", 0.5, 0.1667, 0.4837], ["Si", 0.6667, 0.5, 0.4837], ["Si", 0.8333, 0.8333, 0.4837], ["Si", 0.6667, 1.0, 0.4837], ["Si", 0.8333, 0.3333, 0.4837], ["Si", 0.0, 0.6667, 0.4837], ["Si", 0.0, 0.1667, 0.4837], ["C", 0.1667, 0.6667, 0.47], ["C", 0.3333, 0.0, 0.47], ["C", 0.1667, 0.1667, 0.47], ["C", 0.3333, 0.5, 0.47], ["C", 0.5, 0.8333, 0.47], ["C", 0.5, 0.3333, 0.47], ["C", 0.6667, 0.6667, 0.47], ["C", 0.8333, 0.0, 0.47], ["C", 0.6667, 0.1667, 0.47], ["C", 0.8333, 0.5, 0.47], ["C", 0.0, 0.8333, 0.47], ["C", 0.0, 0.3333, 0.47], ["Si", 0.1667, 0.6667, 0.4292], ["Si", 0.3333, 0.0, 0.4292], ["Si", 0.1667, 0.1667, 0.4292], ["Si", 0.3333, 0.5, 0.4292], ["Si", 0.5, 0.8333, 0.4292], ["Si", 0.5, 0.3333, 0.4292], ["Si", 0.6667, 0.6667, 0.4292], ["Si", 0.8333, 0.0, 0.4292], ["Si", 0.6667, 0.1667, 0.4292], ["Si", 0.8333, 0.5, 0.4292], ["Si", 0.0, 0.8333, 0.4292], ["Si", 0.0, 0.3333, 0.4292], ["C", 1.0, 0.5, 0.4157], ["C", 0.1667, 0.8333, 0.4157], ["C", 0.0, 0.0, 0.4157], ["C", 0.1667, 0.3333, 0.4157], ["C", 0.3333, 0.6667, 0.4157], ["C", 0.3333, 0.1667, 0.4157], ["C", 0.5, 0.5, 0.4157], ["C", 0.6667, 0.8333, 0.4157], ["C", 0.5, 1.0, 0.4157], ["C", 0.6667, 0.3333, 0.4157], ["C", 0.8333, 0.6667, 0.4157], ["C", 0.8333, 0.1667, 0.4157], ["Si", 1.0, 0.5, 0.3748], ["Si", 0.1667, 0.8333, 0.3748], ["Si", 0.0, 0.0, 0.3748], ["Si", 0.1667, 0.3333, 0.3748], ["Si", 0.3333, 0.6667, 0.3748], ["Si", 0.3333, 0.1667, 0.3748], ["Si", 0.5, 0.5, 0.3748], ["Si", 0.6667, 0.8333, 0.3748], ["Si", 0.5, 1.0, 0.3748], ["Si", 0.6667, 0.3333, 0.3748], ["Si", 0.8333, 0.6667, 0.3748], ["Si", 0.8333, 0.1667, 0.3748], ["C", 0.1667, 0.6667, 0.3612], ["C", 0.3333, 0.0, 0.3612], ["C", 0.1667, 0.1667, 0.3612], ["C", 0.3333, 0.5, 0.3612], ["C", 0.5, 0.8333, 0.3612], ["C", 0.5, 0.3333, 0.3612], ["C", 0.6667, 0.6667, 0.3612], ["C", 0.8333, 0.0, 0.3612], ["C", 0.6667, 0.1667, 0.3612], ["C", 0.8333, 0.5, 0.3612], ["C", 0.0, 0.8333, 0.3612], ["C", 0.0, 0.3333, 0.3612], ["H", 0.1667, 0.6667, 0.338], ["H", 0.3333, 0.0, 0.338], ["H", 0.1667, 0.1667, 0.338], ["H", 0.3333, 0.5, 0.338], ["H", 0.5, 0.8333, 0.338], ["H", 0.5, 0.3333, 0.338], ["H", 0.6667, 0.6667, 0.338], ["H", 0.8333, 0.0, 0.338], ["H", 0.6667, 0.1667, 0.338], ["H", 0.8333, 0.5, 0.338], ["H", 0.0, 0.8333, 0.338], ["H", 0.0, 0.3333, 0.338], ["Si", 0.0012, 0.4988, 0.0012], ["Si", 0.1665, 0.83, 0.9978], ["Si", 0.9985, 0.0028, 0.9987], ["Si", 0.1726, 0.3365, 0.999], ["Si", 0.3434, 0.669, 0.9994], ["Si", 0.339, 0.1643, 0.9986], ["Si", 0.4982, 0.4966, 0.9988], ["Si", 0.6718, 0.8394, 0.002], ["Si", 0.5013, 0.9982, 0.001], ["Si", 0.6677, 0.3334, 0.0017], ["Si", 0.8332, 0.6611, 0.9988], ["Si", 0.837, 0.1721, 0.0034], ["C", 0.1714, 0.6671, 0.0119], ["C", 0.3323, 0.9952, 0.0132], ["C", 0.1694, 0.1654, 0.0117], ["C", 0.3365, 0.502, 0.014], ["C", 0.5042, 0.8351, 0.0146], ["C", 0.5009, 0.3326, 0.0137], ["C", 0.6688, 0.6676, 0.0116], ["C", 0.8371, 0.0029, 0.0153], ["C", 0.6661, 0.166, 0.0143], ["C", 0.8352, 0.5002, 0.0152], ["C", 0.0001, 0.8333, 0.0107], ["C", 0.0055, 0.336, 0.0143], ["Si", 0.168, 0.6669, 0.0537], ["Si", 0.3326, 0.9987, 0.0541], ["Si", 0.1672, 0.1662, 0.0534], ["Si", 0.3337, 0.5004, 0.0542], ["Si", 0.5004, 0.8334, 0.0549], ["Si", 0.4996, 0.3331, 0.0542], ["Si", 0.6668, 0.6664, 0.0537], ["Si", 0.8343, 0.0003, 0.0553], ["Si", 0.6658, 0.1663, 0.0549], ["Si", 0.8334, 0.5002, 0.055], ["Si", 0.0002, 0.8335, 0.0534], ["Si", 0.0017, 0.3343, 0.0547], ["C", 0.1667, 0.5, 0.0679], ["C", 0.3333, 0.8333, 0.0679], ["C", 0.1667, 1.0, 0.0679], ["C", 0.3333, 0.3333, 0.0679], ["C", 0.5, 0.6667, 0.0679], ["C", 0.5, 0.1667, 0.0679], ["C", 0.6667, 0.5, 0.0679], ["C", 0.8333, 0.8333, 0.0679], ["C", 0.6667, 1.0, 0.0679], ["C", 0.8333, 0.3333, 0.0679], ["C", 0.0, 0.6667, 0.0679], ["C", 0.0, 0.1667, 0.0679], ["Si", 0.1667, 0.5, 0.1089], ["Si", 0.3333, 0.8333, 0.1089], ["Si", 0.1667, 1.0, 0.1089], ["Si", 0.3333, 0.3333, 0.1089], ["Si", 0.5, 0.6667, 0.1089], ["Si", 0.5, 0.1667, 0.1089], ["Si", 0.6667, 0.5, 0.1089], ["Si", 0.8333, 0.8333, 0.1089], ["Si", 0.6667, 1.0, 0.1089], ["Si", 0.8333, 0.3333, 0.1089], ["Si", 0.0, 0.6667, 0.1089], ["Si", 0.0, 0.1667, 0.1089], ["C", 0.1667, 0.6667, 0.1225], ["C", 0.3333, 0.0, 0.1225], ["C", 0.1667, 0.1667, 0.1225], ["C", 0.3333, 0.5, 0.1225], ["C", 0.5, 0.8333, 0.1225], ["C", 0.5, 0.3333, 0.1225], ["C", 0.6667, 0.6667, 0.1225], ["C", 0.8333, 0.0, 0.1225], ["C", 0.6667, 0.1667, 0.1225], ["C", 0.8333, 0.5, 0.1225], ["C", 0.0, 0.8333, 0.1225], ["C", 0.0, 0.3333, 0.1225], ["Si", 0.1667, 0.6667, 0.1633], ["Si", 0.3333, 0.0, 0.1633], ["Si", 0.1667, 0.1667, 0.1633], ["Si", 0.3333, 0.5, 0.1633], ["Si", 0.5, 0.8333, 0.1633], ["Si", 0.5, 0.3333, 0.1633], ["Si", 0.6667, 0.6667, 0.1633], ["Si", 0.8333, 0.0, 0.1633], ["Si", 0.6667, 0.1667, 0.1633], ["Si", 0.8333, 0.5, 0.1633], ["Si", 0.0, 0.8333, 0.1633], ["Si", 0.0, 0.3333, 0.1633], ["C", 1.0, 0.5, 0.1768], ["C", 0.1667, 0.8333, 0.1768], ["C", 0.0, 0.0, 0.1768], ["C", 0.1667, 0.3333, 0.1768], ["C", 0.3333, 0.6667, 0.1768], ["C", 0.3333, 0.1667, 0.1768], ["C", 0.5, 0.5, 0.1768], ["C", 0.6667, 0.8333, 0.1768], ["C", 0.5, 1.0, 0.1768], ["C", 0.6667, 0.3333, 0.1768], ["C", 0.8333, 0.6667, 0.1768], ["C", 0.8333, 0.1667, 0.1768], ["Si", 1.0, 0.5, 0.2178], ["Si", 0.1667, 0.8333, 0.2178], ["Si", 0.0, 0.0, 0.2178], ["Si", 0.1667, 0.3333, 0.2178], ["Si", 0.3333, 0.6667, 0.2178], ["Si", 0.3333, 0.1667, 0.2178], ["Si", 0.5, 0.5, 0.2178], ["Si", 0.6667, 0.8333, 0.2178], ["Si", 0.5, 1.0, 0.2178], ["Si", 0.6667, 0.3333, 0.2178], ["Si", 0.8333, 0.6667, 0.2178], ["Si", 0.8333, 0.1667, 0.2178], ["C", 0.1667, 0.6667, 0.2314], ["C", 0.3333, 0.0, 0.2314], ["C", 0.1667, 0.1667, 0.2314], ["C", 0.3333, 0.5, 0.2314], ["C", 0.5, 0.8333, 0.2314], ["C", 0.5, 0.3333, 0.2314], ["C", 0.6667, 0.6667, 0.2314], ["C", 0.8333, 0.0, 0.2314], ["C", 0.6667, 0.1667, 0.2314], ["C", 0.8333, 0.5, 0.2314], ["C", 0.0, 0.8333, 0.2314], ["C", 0.0, 0.3333, 0.2314], ["H", 0.1667, 0.6667, 0.2546], ["H", 0.3333, 0.0, 0.2546], ["H", 0.1667, 0.1667, 0.2546], ["H", 0.3333, 0.5, 0.2546], ["H", 0.5, 0.8333, 0.2546], ["H", 0.5, 0.3333, 0.2546], ["H", 0.6667, 0.6667, 0.2546], ["H", 0.8333, 0.0, 0.2546], ["H", 0.6667, 0.1667, 0.2546], ["H", 0.8333, 0.5, 0.2546], ["H", 0.0, 0.8333, 0.2546], ["H", 0.0, 0.3333, 0.2546], ["O", 0.0083, 0.8665, 0.6978], ["Si", 0.0644, 0.621, 0.6459], ["O", 0.3248, 0.1298, 0.8811], ["O", 0.448, 0.7268, 0.867], ["O", 0.8406, 0.1706, 0.9682], ["O", 0.663, 0.9777, 0.8734], ["Be", 0.8871, 0.0951, 0.7558], ["O", 0.5737, 0.1275, 0.9046], ["O", 0.8317, 0.4494, 0.9192], ["O", 0.1601, 0.8214, 0.9617], ["Be", 0.4065, 0.0515, 0.9505], ["Si", 0.1803, 0.1432, 0.8757], ["O", 0.3893, 0.6976, 0.9647], ["O", 0.2127, 0.0904, 0.7069], ["O", 0.2213, 0.6382, 0.7724], ["Si", 0.8751, 0.429, 0.7297], ["Si", 0.4799, 0.6939, 0.6416], ["O", 0.6318, 0.8247, 0.6281], ["Be", 0.3599, 0.6604, 0.9295], ["O", 0.4564, 0.892, 0.7642], ["Si", 0.8302, 0.4805, 0.9529], ["O", 0.5228, 0.6232, 0.7681], ["O", 0.203, 0.2152, 0.8439], ["O", 0.4786, 0.0072, 0.6289], ["O", 0.7916, 0.2351, 0.8087], ["O", 0.0253, 0.4889, 0.6241], ["O", 0.1437, 0.2969, 0.6285], ["O", 0.0116, 0.1227, 0.6763], ["O", 0.2644, 0.8374, 0.7065], ["O", 0.9582, 0.0611, 0.7313], ["Si", 0.882, 0.8632, 0.8631], ["O", 0.4564, 0.3588, 0.7715], ["O", 0.3609, 0.1768, 0.6278], ["O", 0.2792, 0.0839, 0.7627], ["O", 0.7674, 0.3041, 0.7067], ["O", 0.0519, 0.8256, 0.7511], ["O", 0.9619, 0.0053, 0.963], ["Si", 0.1515, 0.9319, 0.7757], ["O", 0.2435, 0.6933, 0.9198], ["Si", 0.9183, 0.4134, 0.8948], ["Si", 0.4436, 0.2113, 0.7604], ["O", 0.2601, 0.9695, 0.6632], ["O", 0.3345, 0.5065, 0.9199], ["O", 0.5607, 0.0294, 0.7133], ["Be", 0.931, 0.2315, 0.8091], ["O", 0.4954, 0.9839, 0.9645], ["Si", 0.5897, 0.9653, 0.7423], ["O", 0.4493, 0.7363, 0.6741], ["O", 0.6438, 0.854, 0.735], ["O", 0.9148, 0.5701, 0.6624], ["Si", 0.6732, 0.7418, 0.7535], ["Si", 0.4102, 0.0484, 0.8907], ["O", 0.9787, 0.4938, 0.966], ["Si", 0.7559, 0.5265, 0.6499], ["Si", 0.8309, 0.032, 0.9525], ["Si", 0.9033, 0.9501, 0.8008], ["O", 0.3589, 0.1477, 0.9644], ["O", 0.5472, 0.1754, 0.7806], ["Si", 0.3574, 0.7929, 0.8511], ["O", 0.6865, 0.3426, 0.9664], ["Be", 0.337, 0.433, 0.9498], ["O", 0.4858, 0.5473, 0.63], ["O", 0.7349, 0.1083, 0.7571], ["Si", 0.193, 0.9345, 0.6951], ["Si", 0.2166, 0.3698, 0.8342], ["O", 0.5282, 0.7993, 0.9192], ["Si", 0.3274, 0.7941, 0.7869], ["Si", 0.4106, 0.0865, 0.6484], ["Si", 0.3932, 0.464, 0.7781], ["Si", 0.0395, 0.0441, 0.7041], ["Si", 0.1863, 0.7978, 0.9278], ["O", 0.0223, 0.9978, 0.8783], ["O", 0.0723, 0.345, 0.8197], ["O", 0.9395, 0.7531, 0.8544], ["O", 0.0635, 0.7672, 0.9034], ["O", 0.1892, 0.3499, 0.9646], ["O", 0.8857, 0.5782, 0.7192], ["O", 0.3387, 0.6788, 0.6247], ["O", 0.6691, 0.5246, 0.6784], ["O", 0.3237, 0.967, 0.921], ["O", 0.8239, 0.2551, 0.8808], ["Be", 0.5251, 0.8488, 0.9524], ["O", 0.5103, 0.2385, 0.7279], ["O", 0.2517, 0.4205, 0.7576], ["O", 0.4092, 0.9541, 0.8639], ["O", 0.6832, 0.3778, 0.6298], ["O", 0.8636, 0.1573, 0.6296], ["O", 0.9263, 0.1045, 0.7886], ["O", 0.7301, 0.784, 0.882], ["O", 0.6819, 0.883, 0.9658], ["O", 0.7983, 0.6577, 0.6268], ["O", 0.1218, 0.7687, 0.6267], ["O", 0.1842, 0.7229, 0.8548], ["Si", 0.2029, 0.4104, 0.8977], ["O", 0.3531, 0.4568, 0.8118], ["Si", 0.7182, 0.2322, 0.7794], ["O", 0.032, 0.44, 0.7341], ["Si", 0.3038, 0.7147, 0.692], ["O", 0.302, 0.6221, 0.7195], ["O", 0.3958, 0.7863, 0.8174], ["O", 0.7847, 0.8286, 0.7794], ["O", 0.8297, 0.6281, 0.9634], ["O", 0.9418, 0.524, 0.8695], ["Si", 0.5935, 0.8141, 0.8865], ["Be", 0.7431, 0.5793, 0.7068], ["Be", 0.9349, 0.7427, 0.7296], ["O", 0.2446, 0.459, 0.8643], ["O", 0.753, 0.6894, 0.7308], ["O", 0.0019, 0.0092, 0.627], ["O", 0.0569, 0.9591, 0.7994], ["O", 0.1767, 0.2475, 0.9005], ["O", 0.4816, 0.484, 0.9644], ["Si", 0.1982, 0.5295, 0.746], ["O", 0.7941, 0.0577, 0.9202], ["O", 0.06, 0.4156, 0.907], ["Si", 0.7134, 0.1071, 0.8959], ["O", 0.1693, 0.6255, 0.671], ["Si", 0.005, 0.1495, 0.6419], ["Si", 0.5933, 0.1919, 0.7047], ["Si", 0.0374, 0.6969, 0.8706], ["O", 0.7967, 0.3818, 0.7611], ["O", 0.2334, 0.8678, 0.7944], ["O", 0.5264, 0.1806, 0.6732], ["O", 0.8454, 0.9215, 0.8335]]}, "definitions": "The barrier for holes is the channel's valence edge less the insulator's, and that for electrons is the insulator's conduction edge less the channel's. By our own rule, the glass's valence edge passes over one filled level for every 20 anions, which in oxides usually puts it 0.2 to 0.7 eV under the highest, and with nitrogen can put it further. Its conduction edge passes over up to as many empty levels that are spread over fewer than ten atoms.", "run_times": ["r²SCAN and HSE06 on the channel's crystal (8 atoms): 8 s on 16 vCPUs (Intel Xeon).", "melt, quench and vibrations of the glass with PET-MAD, 6 runs (126 atoms): 2,245 to 2,468 s each on 4 vCPUs (AMD EPYC).", "r²SCAN relaxation of the glass in the DFT code, 6 runs (126 atoms): 110 to 371 s each on 16 vCPUs (AMD EPYC).", "levels of the glass in the DFT code, once with HSE06 and twice with dielectric-dependent PBE0, 6 runs (126 atoms): 200 to 376 s each on 16 vCPUs (AMD EPYC, Intel Xeon).", "melt and quench of the insulator on the channel with PET-MAD, 10 runs (292 atoms): 697 to 2,661 s each on 16 vCPUs (AMD EPYC, Intel Xeon).", "r²SCAN relaxation of the stack in the DFT code, 10 runs (388 atoms): 176 to 300 s each on 16 vCPUs (AMD EPYC, Intel Xeon)."]}